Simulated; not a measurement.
{"formula": "YNiBi", "space_group": "P6_3mc", "property": "band gap", "method": {"name": "HSE06, without phonons or spin–orbit coupling, but for the values that name the coupling", "program": "dft", "known_error": "In our tests HSE06 closed several narrow gaps, of up to 0.3 eV, and an optical one of 0.75 eV. A zero can also be false where the real crystal has a lower symmetry."}, "values": {"band_gap_eV": 0.0, "band_gap_with_spin_orbit_eV": 0.0}, "structure": {"cell": {"a": 4.492, "c": 7.476}, "sites": [["Y", "2a", 0, 0, 0], ["Ni", "2b", "1/3", "2/3", 0.1462], ["Bi", "2b", "1/3", "2/3", 0.7606]], "relaxed_in": "r²SCAN", "starting_structure": "a calculated one from the Open Quantum Materials Database"}, "ground_state": {"method": "r²SCAN", "program": "dft", "energy_above_hull_meV_per_atom": 99, "band_gap_eV": 0.0, "band_gap_with_spin_orbit_eV": 0.0, "magnetic_order": "none"}, "notes_on_the_results": {"notes": ["The valence and conduction bands overlap, by at least 0.42 eV.", "When HSE06 is made self-consistent with spin–orbit coupling, any gap is still under 0.05 eV.", "The remaining notes are on the crystal's structure and ground state.", "The crystal lies 99 meV per atom above another structure of this formula, one from the Materials Project in space group F-43m."]}, "run_times": {"this_property": ["HSE06 single point with band energies (6 atoms, 144 k-points, bands at 2 k-points): 39 s on 16 vCPUs (Intel Xeon).", "HSE06+SOC single point with band energies (6 atoms, 144 k-points, bands at 2 k-points): 4.7 min on 16 vCPUs (Intel Xeon).", "Together these used 86 vCPU-minutes."]}}